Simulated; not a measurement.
{"material": "amorphous SiO₂/largely crystalline HfO₂ with an oxide layer of 75% Sn and 25% Y", "family": "dipole layers between amorphous silica and largely crystalline hafnia", "design": {"dopant": "Sn", "codopant": "Y", "share": 25}, "added_cations_1e14_per_cm2": {"Sn": 5.44, "Y": 1.81}, "method": "Learned potentials made this structure. NEP89 quenched the two films, and PET-MAD relaxed them, and then, with every mass set to 25 u, melted the middle of the stack at 5000 K, held it at 3200 K for 4.5 ps, cooled it to 1400 K in 9 ps and then to 100 K, and relaxed it. r²SCAN at 500 eV (PAW, Γ point, dipole correction) then relaxed it for up to 12 steps, towards 0.12 eV/Å. Atoms tagged 0 stayed where the potentials put them, and those tagged 2 moved as one body. The undoped stacks' and crystalline oxides' values were calculated beforehand in the DFT code, with the same PAW files. A threshold shift is the vacuum step of a blank, which is the same stack with a layer of HfO₂, less this stack's.", "check_against_measurements": "This method missed its check: for six elements, differences between mean shifts were 0.32 V off, where 0.25 was allowed and predicting no change gives 0.44. That supports a large change's direction, and not its size. The other quantities are unchecked. No measured shift was compared for Sn. Measured with Y alone, in other stacks: −0.14 V for 0.1 nm of its oxide, and −0.22 V for 0.7 nm (Zheng et al., IEEE Transactions on Electron Devices, 2022).", "limits": "There is no silicon channel, gate metal or fixed charge, and the layer was put at the interface by hand. The potentials have no explicit long-range electrostatics. PET-MAD's energies favour large dipoles more than r²SCAN's do, so it probably exaggerates differences between layers. The slab's free faces can set its gap. The melt's height is fixed by an assumed volume for each oxide, which the added thickness mostly repeats.", "note": "This is one small glass. Its step scatters from glass to glass by 0.6 to 1.2 V, depending on the layer, so only the mean of many is a prediction. A state's shares are as the DFT code divides it among the atoms, and another division would give other shares.", "zero_of_the_shifts": "The blank only adds HfO₂ to HfO₂, which should shift nothing, yet its vacuum step lies 0.26 ± 0.05 V from that of the stack with no layer, for an unknown cause. So the zero of these shifts is unsure by about that much, and those from the blank were mostly more negative than the measured ones. This layer's mean shift is negative from the blank and positive from the stack with no layer, so the calculation doesn't show which way it moves a threshold.", "threshold_shift_of_all_cells_V": {"mean": -0.056, "standard_error": 0.067, "cells": 123, "mean_from_the_stack_with_no_layer": 0.187}, "r2SCAN": {"vacuum_step_hafnia_less_silica_eV": -1.744, "slab_gap_eV": 2.814, "highest_filled_state_shares": {"O": 0.96, "Si": 0.01, "Hf": 0.0, "Sn": 0.03, "Y": 0.0}, "lowest_empty_state_shares": {"O": 0.56, "Si": 0.01, "Hf": 0.04, "Sn": 0.37, "Y": 0.01}, "threshold_shift_V": 0.454, "largest_force_left_eV_per_angstrom": 0.463, "dopants": {"Sn": {"effective_coordination_number": 4.87, "oxygen_bond_angstrom": 2.021, "share_of_its_oxygens_on_Si": 0.3, "share_of_its_oxygens_on_Hf": 0.52}, "Y": {"effective_coordination_number": 5.4, "oxygen_bond_angstrom": 2.286, "share_of_its_oxygens_on_Si": 0.25, "share_of_its_oxygens_on_Hf": 0.67}}, "Si_O_Si_bridges": 43, "oxygens_on_one_Si": 10, "O_O_bonds": 0}, "structure_from_the_learned_potentials": {"cell_angstrom": [10.5, 10.5, 29.0], "elements": "O O O Si O Si Si Si Si O O O Si O O Si O O Si O Si O O Si O Si O Si O Si O O O O O Si O O Si O Si O O O O O O Si O O O O O O O Si O Si Si Si Si O Si O O O O O Si O O O O Hf O Hf Hf O O O O O O O O O Hf Hf O O O Hf O Hf O O O O Hf O Hf O O O Hf O Hf Hf O O O O Hf Hf Hf O Hf Hf O Hf O O O Hf Hf Hf O O O Hf O Hf O O O O O O O O Hf O O O Sn O Sn O Sn O Y Sn O O O O O Y O Sn O O O O Sn O O", "tags": "10100111100101111100001100001000111111010101001000010001111010110101010022122122122221112121112222212211211121221221111211112212122111212111122211111111111111111111111", "positions_angstrom": [[3.234, 5.692, 9.828], [8.64, 5.703, 7.454], [2.137, 9.76, 8.97], [5.654, 4.928, 6.645], [6.681, 10.021, 8.754], [5.986, 0.945, 9.014], [8.858, 6.453, 13.584], [2.319, 6.213, 11.167], [1.841, 4.982, 9.193], [6.353, 4.644, 8.091], [8.553, 8.902, 7.336], [3.048, 2.648, 14.614], [1.719, 0.686, 8.436], [7.167, 0.957, 12.355], [7.087, 6.22, 11.348], [10.062, 0.747, 10.38], [4.65, 0.744, 9.901], [10.359, 10.233, 11.618], [2.967, 1.622, 5.866], [2.766, 3.223, 5.555], [8.082, 9.222, 8.834], [2.188, 3.916, 7.924], [8.208, 7.9, 9.742], [1.638, 2.098, 15.183], [8.873, 7.211, 5.307], [7.969, 4.474, 8.301], [9.904, 9.843, 5.295], [2.728, 4.519, 6.509], [9.036, 5.105, 12.629], [0.227, 0.651, 5.836], [0.451, 7.987, 6.677], [4.494, 1.259, 5.373], [7.196, 3.508, 11.884], [9.12, 10.357, 9.416], [8.432, 4.561, 9.852], [2.733, 8.319, 9.331], [0.915, 1.394, 9.689], [6.904, 8.944, 11.622], [8.563, 2.838, 5.913], [2.048, 1.119, 16.46], [8.208, 5.837, 5.884], [6.933, 1.929, 9.848], [2.876, 1.287, 7.46], [2.674, 0.175, 11.449], [8.455, 3.114, 7.527], [5.592, 3.574, 5.779], [2.834, 6.485, 12.647], [9.53, 8.482, 6.123], [0.432, 0.506, 7.452], [6.58, 5.996, 5.836], [1.726, 0.815, 5.174], [1.237, 4.952, 10.757], [4.114, 5.325, 6.77], [0.811, 6.047, 8.463], [7.326, 1.817, 5.498], [7.814, 7.679, 11.305], [4.884, 10.134, 12.385], [4.115, 10.141, 10.963], [6.47, 10.038, 12.724], [1.43, 6.865, 7.211], [7.628, 2.064, 11.292], [1.761, 5.754, 6.06], [7.967, 4.851, 11.406], [9.977, 6.584, 14.746], [8.563, 4.352, 5.228], [1.799, 7.659, 10.518], [5.712, 1.647, 7.612], [4.106, 8.712, 10.147], [5.797, 2.002, 6.041], [8.986, 7.642, 12.448], [2.737, 7.598, 7.841], [9.898, 2.016, 5.532], [8.34, 2.991, 22.012], [9.814, 9.99, 23.397], [6.506, 6.042, 17.999], [9.816, 2.99, 23.397], [1.977, 8.24, 22.294], [6.957, 8.164, 20.021], [0.61, 4.738, 23.765], [3.09, 6.49, 22.009], [0.492, 3.16, 15.549], [5.811, 6.492, 21.815], [8.669, 1.242, 23.826], [3.418, 4.74, 23.823], [8.338, 6.493, 22.013], [6.953, 10.168, 18.222], [5.584, 2.902, 19.606], [3.014, 8.422, 18.401], [0.609, 8.241, 23.768], [0.976, 5.63, 17.807], [5.81, 9.99, 21.816], [5.57, 10.038, 19.721], [4.399, 4.535, 19.716], [0.21, 6.443, 19.68], [0.563, 2.99, 21.809], [5.858, 1.24, 23.772], [3.092, 2.99, 22.009], [8.669, 8.242, 23.826], [4.564, 2.989, 23.399], [4.273, 10.015, 17.907], [7.227, 1.242, 22.301], [3.417, 1.241, 23.822], [7.4, 6.489, 14.282], [4.398, 2.478, 17.821], [7.229, 4.741, 22.299], [7.152, 8.128, 16.614], [5.413, 6.407, 19.684], [0.272, 9.91, 19.76], [0.561, 9.989, 21.81], [6.903, 4.69, 20.154], [0.561, 6.491, 21.81], [8.67, 4.743, 23.825], [8.16, 8.302, 18.386], [7.225, 8.242, 22.302], [1.979, 4.739, 22.294], [4.408, 1.208, 19.949], [6.229, 6.448, 15.837], [2.908, 1.231, 18.457], [1.7, 8.115, 20.002], [4.561, 9.99, 23.4], [4.494, 8.357, 19.906], [1.72, 1.24, 20.173], [1.683, 4.842, 20.154], [8.227, 4.729, 18.552], [1.978, 1.241, 22.293], [9.814, 6.491, 23.397], [9.538, 9.85, 17.936], [5.858, 4.74, 23.77], [6.99, 2.992, 18.032], [4.562, 6.489, 23.4], [5.813, 2.99, 21.815], [8.362, 1.249, 18.443], [1.642, 8.821, 14.152], [9.737, 1.142, 19.919], [3.416, 8.24, 23.821], [9.148, 6.54, 18.222], [0.609, 1.241, 23.765], [7.003, 1.318, 20.127], [9.63, 4.772, 20.066], [9.451, 3.02, 18.324], [0.369, 3.018, 19.747], [3.089, 9.991, 22.01], [8.338, 9.991, 22.013], [5.857, 8.24, 23.774], [7.514, 2.941, 15.922], [9.66, 8.247, 19.964], [2.827, 4.783, 18.348], [1.91, 5.458, 15.086], [2.718, 7.137, 14.629], [9.224, 1.985, 11.023], [6.064, 10.068, 16.131], [0.183, 5.106, 15.934], [3.912, 4.868, 16.679], [6.149, 4.328, 15.409], [8.679, 4.584, 16.371], [2.192, 8.14, 16.539], [0.936, 0.916, 14.252], [0.818, 9.796, 16.175], [5.846, 1.745, 15.552], [1.387, 10.161, 12.754], [3.701, 6.581, 18.512], [4.621, 7.398, 15.193], [8.398, 1.245, 16.352], [1.639, 10.018, 18.279], [4.476, 3.188, 15.872], [1.851, 3.001, 18.337], [6.728, 9.659, 14.226]]}, "structure_after_r2SCAN": {"cell_angstrom": [10.5, 10.5, 29.0], "elements": "O O O Si O Si Si Si Si O O O Si O O Si O O Si O Si O O Si O Si O Si O Si O O O O O Si O O Si O Si O O O O O O Si O O O O O O O Si O Si Si Si Si O Si O O O O O Si O O O O Hf O Hf Hf O O O O O O O O O Hf Hf O O O Hf O Hf O O O O Hf O Hf O O O Hf O Hf Hf O O O O Hf Hf Hf O Hf Hf O Hf O O O Hf Hf Hf O O O Hf O Hf O O O O O O O O Hf O O O Sn O Sn O Sn O Y Sn O O O O O Y O Sn O O O O Sn O O", "tags": "10100111100101111100001100001000111111010101001000010001111010110101010022122122122221112121112222212211211121221221111211112212122111212111122211111111111111111111111", "positions_angstrom": [[3.261, 5.711, 9.687], [8.64, 5.703, 7.454], [2.12, 9.74, 8.984], [5.654, 4.928, 6.645], [6.681, 10.021, 8.754], [5.979, 0.936, 9.021], [8.827, 6.231, 13.532], [2.461, 6.097, 11.095], [1.845, 4.971, 9.144], [6.353, 4.644, 8.091], [8.553, 8.902, 7.336], [2.927, 1.867, 14.159], [1.719, 0.686, 8.436], [7.245, 0.962, 12.562], [7.201, 6.201, 11.25], [10.064, 0.664, 10.319], [4.614, 0.73, 9.874], [10.345, 9.885, 11.289], [2.967, 1.622, 5.866], [2.766, 3.223, 5.555], [8.082, 9.222, 8.834], [2.188, 3.916, 7.924], [8.385, 7.893, 9.71], [1.506, 1.367, 14.763], [8.873, 7.211, 5.307], [7.969, 4.474, 8.301], [9.904, 9.843, 5.295], [2.728, 4.519, 6.509], [9.212, 5.034, 12.458], [0.227, 0.651, 5.836], [0.451, 7.987, 6.677], [4.494, 1.259, 5.373], [7.27, 3.478, 11.893], [9.054, 10.469, 9.28], [8.487, 4.465, 9.819], [2.782, 8.32, 9.316], [0.927, 1.372, 9.701], [7.128, 9.032, 11.437], [8.563, 2.838, 5.913], [1.942, 0.382, 16.037], [8.208, 5.837, 5.884], [6.922, 1.828, 9.967], [2.876, 1.287, 7.46], [2.733, -0.029, 11.533], [8.455, 3.114, 7.527], [5.592, 3.574, 5.779], [3.19, 6.173, 12.487], [9.53, 8.482, 6.123], [0.432, 0.506, 7.452], [6.58, 5.996, 5.836], [1.726, 0.815, 5.174], [1.33, 4.902, 10.719], [4.114, 5.325, 6.77], [0.811, 6.047, 8.463], [7.326, 1.817, 5.498], [7.942, 7.663, 11.261], [5.044, 10.066, 12.304], [4.175, 10.094, 10.946], [6.618, 9.945, 12.667], [1.43, 6.865, 7.211], [7.678, 1.998, 11.374], [1.761, 5.754, 6.06], [8.038, 4.798, 11.348], [9.815, 6.272, 14.809], [8.563, 4.352, 5.228], [1.917, 7.652, 10.63], [5.712, 1.647, 7.612], [4.179, 8.682, 10.08], [5.797, 2.002, 6.041], [8.973, 7.559, 12.54], [2.737, 7.598, 7.841], [9.898, 2.016, 5.532], [8.248, 2.179, 21.535], [9.722, 9.178, 22.92], [6.344, 5.119, 17.524], [9.724, 2.178, 22.92], [1.885, 7.428, 21.817], [6.873, 7.364, 19.539], [0.518, 3.926, 23.288], [2.998, 5.678, 21.532], [0.441, 2.5, 15.156], [5.719, 5.68, 21.338], [8.577, 0.43, 23.348], [3.326, 3.928, 23.346], [8.246, 5.682, 21.536], [6.825, 9.398, 17.704], [5.493, 2.117, 19.129], [2.905, 7.631, 18.0], [0.517, 7.429, 23.29], [0.897, 4.881, 17.346], [5.718, 9.179, 21.339], [5.48, 9.268, 19.242], [4.291, 3.751, 19.258], [0.1, 5.639, 19.218], [0.471, 2.178, 21.332], [5.766, 0.428, 23.295], [3.0, 2.179, 21.532], [8.577, 7.431, 23.349], [4.472, 2.177, 22.922], [4.138, 9.24, 17.489], [7.135, 0.43, 21.824], [3.324, 0.429, 23.345], [7.318, 5.946, 14.022], [4.246, 1.789, 17.378], [7.136, 3.93, 21.822], [6.938, 7.278, 16.296], [5.314, 5.601, 19.22], [0.176, 9.141, 19.292], [0.469, 9.177, 21.333], [6.81, 3.879, 19.684], [0.469, 5.679, 21.333], [8.578, 3.931, 23.348], [8.092, 7.547, 17.935], [7.133, 7.43, 21.825], [1.887, 3.927, 21.817], [4.314, 0.428, 19.479], [6.065, 5.618, 15.488], [2.793, 0.456, 17.997], [1.607, 7.319, 19.564], [4.469, 9.178, 22.923], [4.414, 7.56, 19.445], [1.616, 0.429, 19.706], [1.587, 4.062, 19.68], [8.125, 3.918, 18.065], [1.886, 0.429, 21.816], [9.722, 5.679, 22.92], [9.429, 9.085, 17.466], [5.766, 3.928, 23.292], [6.882, 2.186, 17.538], [4.469, 5.677, 22.922], [5.721, 2.178, 21.338], [8.267, 0.463, 17.925], [1.603, 8.148, 13.783], [9.628, 0.353, 19.431], [3.324, 7.428, 23.344], [9.008, 5.744, 17.785], [0.517, 0.43, 23.288], [6.903, 0.51, 19.646], [9.53, 3.977, 19.598], [9.348, 2.245, 17.867], [0.251, 2.23, 19.282], [2.997, 9.179, 21.533], [8.246, 9.18, 21.536], [5.765, 7.428, 23.297], [7.402, 2.121, 15.398], [9.576, 7.466, 19.495], [2.742, 3.984, 17.863], [1.604, 4.866, 14.374], [2.663, 6.478, 14.417], [9.272, 1.837, 11.138], [5.75, 9.074, 15.707], [0.052, 4.449, 15.496], [3.683, 4.11, 16.084], [6.021, 3.525, 14.923], [8.558, 3.824, 15.875], [2.033, 7.366, 16.16], [0.77, 0.168, 13.895], [0.642, 9.063, 15.71], [5.712, 0.906, 15.203], [1.339, 9.443, 12.358], [3.623, 5.785, 18.02], [4.563, 6.88, 15.025], [8.47, 0.571, 15.886], [1.533, 9.233, 17.819], [4.361, 2.382, 15.404], [1.735, 2.228, 17.901], [6.92, 9.2, 14.013]]}, "run_times": ["melt and quench of 2 cells with the learned potential PET-MAD, 64 runs (167 atoms): 2,192 to 5,399 s each on 4 vCPUs (AMD EPYC, Intel Xeon).", "r²SCAN relaxation, 127 runs (167 atoms): 117 to 1,279 s each on 16 vCPUs (AMD EPYC, Intel Xeon).", "HSE06 single point, 4 runs (167 atoms): 496 to 995 s each on 16 vCPUs (AMD EPYC, Intel Xeon)."]}